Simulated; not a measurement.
{"formula": "NbRu2Zn", "space_group": "P4/mmm", "property": "orbital make-up of the electronic states", "method": {"name": "r²SCAN, with Löwdin's projections of the states", "program": "our DFT code", "known_error": "In our tests on 61 crystals, our DFT code and VASP agreed within 0.05 eV on a centre and 1 point on a share nine times in ten, but another choice of orbitals often changes a share by 10 to 60% of itself, and typically moves a centre by 0.1 eV, or by 0.3 for an early metal's d and 0.7 for a metal's p."}, "notes": ["Our DFT code projects the states on free atoms' orbitals, made orthogonal by Löwdin's method, and our own script averages over energy, so counts and shares are approximate.", "A shell's centre is the mean energy of the middle 80% of its filled states, over all its element's atoms, and its marks are the means around their 10% and 90% points. Its count includes its share of the bonds, so a formally empty shell has one too.", "In our tests against measurement (in arXiv:1505.05245 and arXiv:2007.11150), r²SCAN put the d states of Zn and Cd 1.6 to 3.2 eV too high.", "Energies are from the Fermi level, and states are counted down to −12 eV, or −17 for Nb 4d and Zn 3d. A shell may have gaps between its marks, so its centre is a mean and needn't be a level. Weight in a distant band can pull a mark far out, and the centre too.", "Densities of states are of both spins, and are converged to about 5%, except beside narrow peaks and in dips. Those at the Fermi level are averaged over about 0.1 eV, so beside a steep edge they take in its tail.", "The rest of the states lies in shells that aren't named, such as most elements' outer s, or in no orbital, as between the atoms. Most metals' empty p shells aren't projected on, so their neighbours' counts and shares take in part of that weight."], "structure": {"cell": {"a": 4.246, "c": 3.205}, "sites": [["Nb", "1a", 0, 0, 0], ["Ru", "2e", 0, 0.5, 0.5], ["Zn", "1c", 0.5, 0.5, 0]], "relaxed_in": "r²SCAN", "starting_structure": "a calculated one from the Open Quantum Materials Database"}, "values": {"filled_shells": {"Nb 4d": {"electrons_per_atom": 4.1, "centre_eV": -3.15, "lower_mark_eV": -5.2, "upper_mark_eV": -1.0}, "Ru 4d": {"electrons_per_atom": 7.5, "centre_eV": -2.36, "lower_mark_eV": -4.6, "upper_mark_eV": -0.5}, "Zn 3d": {"electrons_per_atom": 9.9, "centre_eV": -6.84, "lower_mark_eV": -7.0, "upper_mark_eV": -6.1}}, "states_at_the_fermi_level_per_eV_per_atom": 0.53, "mean_states_per_eV_per_atom_in_ranges_from_the_fermi_level": {"−1.5 to 0 eV": 1.02, "−0.3 to 0 eV": 0.98, "0 to 0.3 eV": 0.44, "0 to 1.5 eV": 0.36}, "shares_at_the_fermi_level_percent": {"Ru 4d": 74, "Nb 4d": 11, "Zn 3d": 2, "the rest": 13}, "states_at_the_fermi_level_per_eV_per_atom_of_its_element": {"Nb 4d": 0.24, "Ru 4d": 0.78, "Zn 3d": 0.036}}, "ground_state": {"method": "r²SCAN", "program": "our DFT code", "energy_above_hull_meV_per_atom": 48, "magnetic_order": "none"}, "notes_on_the_results": {"notes": ["Within 1.5 eV of the Fermi level the density of states, per eV and atom and averaged over about 0.1 eV, is highest (1.25) at −0.30 eV. Within 1.5 eV of the Fermi level it is lowest (0.18) at +0.80 eV.", "The remaining notes are on the crystal's structure and ground state.", "The crystal lies 48 meV per atom above another structure of this formula, one from the Materials Project in space group Fm-3m."]}, "run_times": {"this_property": ["Our DFT code, r²SCAN single point with density of states (4 atoms, 891 k-points, 5,120-point k-mesh for the density of states): 12 s on 4 vCPUs (AMD EPYC)."]}}